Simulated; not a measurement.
{"formula": "Ca8CuSn2", "space_group": "C2/m", "property": "relaxed structure and formation energy", "method": {"name": "r²SCAN", "program": "dft", "known_error": "On alloys and other crystals with few anions or none in our tests, it missed measured formation enthalpies by 0.05 eV per atom and volumes by 1.5% on average. Its competing phases and elements may have used any of our builds. Put on one zero, their energies agreed within 0.13 meV per atom in nine of ten, but about one magnetic run in fifty ended in another state."}, "notes": ["A learned potential took the relaxation's first steps, and DFT finished it. No distortion of lower symmetry was looked for, except any that an order of spins or orbitals brings, so the crystal may be unstable against one.", "The values with spin–orbit coupling rest on a further run, with no atom moved. All the others leave it out.", "The hull is built from a list of measured and predicted phases of these elements, in the same method. Most of those were relaxed by a learned potential and then loosely by DFT, which in a few left the potential's cell as it was.", "In our tests the cohesive energies of 22 transition metals missed by 0.4 eV per atom on average, and a compound carries its elements' errors in proportion.", "The states at the Fermi level are averaged over about 0.1 eV.", "A label such as Ca1 counts that element's sites, in the structure's order.", "The formation energy is relative to fcc Ca, fcc Cu and grey Sn.", "Our list of phases has no other structure of this formula, so none was compared.", "r²SCAN puts grey tin, the reference for Sn, about 0.1 eV per atom too far below white tin, the metal (against the real difference in Mehl et al., arXiv:2010.07168). So a metal's formation energy can be about 0.1 eV too high for each Sn atom, as our fit to measured intermetallics also finds, with a wide scatter. That changes its energy above the hull only where elemental Sn is a competing phase."], "values": {"formation_energy_eV_per_atom": -0.378, "energy_above_hull_meV_per_atom": 63, "cohesive_energy_eV_per_atom": 2.84, "band_gap_eV": 0.0, "states_at_fermi_level_per_eV_per_atom": 0.48, "unenhanced_sommerfeld_coefficient_mJ_per_K2_per_mol_of_atoms": 1.13, "density_g_per_cm3": 2.96, "volume_Å3_per_atom": 31.73, "magnetic_order": "none", "formation_energy_with_spin_orbit_eV_per_atom": -0.378, "band_gap_with_spin_orbit_eV": 0.0, "states_at_fermi_level_with_spin_orbit_per_eV_per_atom": 0.48, "dimensions_of_bonding": 3, "is_polar": false, "nearest_neighbours_Å": {"Ca–Cu": 3.04, "Ca–Sn": 3.2}, "neighbours": {"Ca1": "1 Cu at 3.06 Å, 2 Sn at 3.46 Å and 6 Ca at 3.53 to 3.72 Å", "Ca2": "1 Cu at 3.04 Å, 3 Sn (1 at 3.33 and 2 at 3.34 Å) and 6 Ca at 3.53 to 3.63 Å", "Ca3": "3 Sn (1 at 3.20 and 2 at 3.36 Å) and 10 Ca at 3.56 to 4.24 Å [1 more Sn at 4.12 Å]", "Ca4": "2 Cu at 3.16 Å, 1 Sn at 3.32 Å and 10 Ca (5 at 3.43 to 3.53 and 5 at 4.06 to 4.27 Å)", "Cu": "8 Ca (2 at 3.04, 2 at 3.06 and 4 at 3.16 Å) [cube]", "Sn": "9 Ca at 3.20 to 3.46 Å [1 more Ca at 4.12 Å]"}, "lowest_mixture_of_other_formulas": [{"formula": "Ca2Sn", "space_group": "Pnma", "share_of_atoms": 0.545, "formation_energy_eV_per_atom": -0.766, "structure_is_from": "the Materials Project"}, {"formula": "Ca2Cu", "space_group": "Pnma", "share_of_atoms": 0.273, "formation_energy_eV_per_atom": -0.084, "structure_is_from": "the Materials Project"}, {"formula": "Ca", "share_of_atoms": 0.182}], "energy_above_that_mixture_meV_per_atom": 63}, "structure": {"cell": {"a": 19.072, "b": 5.299, "c": 7.279, "beta": 108.38}, "sites": [["Ca", "4i", 0.0951, 0, 0.426], ["Ca", "4i", 0.1517, 0, 0.9464], ["Ca", "4i", 0.2938, 0, 0.7117], ["Ca", "4i", 0.476, 0, 0.2081], ["Cu", "2a", 0, 0, 0], ["Sn", "4i", 0.3148, 0, 0.2922]], "relaxed_in": "r²SCAN", "before_relaxation": {"source": "a calculated one from the Alexandria database", "space_group": "C2/m", "cell": {"a": 19.037, "b": 5.347, "c": 7.307, "beta": 108.38}, "sites": [["Ca", "4i", 0.0962, 0, 0.4274], ["Ca", "4i", 0.1522, 0, 0.9471], ["Ca", "4i", 0.2949, 0, 0.7125], ["Ca", "4i", 0.4765, 0, 0.2101], ["Cu", "2a", 0, 0, 0], ["Sn", "4i", 0.3149, 0, 0.292]]}}, "notes_on_the_results": {"notes": ["No lower state came from starting with parallel or opposed spins."]}, "run_times": {"relaxation_and_ground_state": ["The learned potential PET-MAD, first guess at the structure, which DFT may not use (11 atoms): 12 s on 4 vCPUs (AMD EPYC).", "r²SCAN single point, 2 runs (11 atoms): 16 s (120 k-points, light settings) and 29 s (36 k-points, spin-polarised) on 4 vCPUs (AMD EPYC).", "r²SCAN single point, 9 runs (11 atoms): from 12 s to 33 s (both of those: 120 k-points, spin-polarised, light settings) on 16 vCPUs (AMD EPYC), summing to 3.0 min.", "r²SCAN relaxation (11 atoms, 120 k-points, 5 steps): 16 s on 16 vCPUs (AMD EPYC).", "r²SCAN single point with band energies (11 atoms, 144 k-points, bands at 204 k-points): 22 s on 16 vCPUs (AMD EPYC).", "r²SCAN single point with density of states (11 atoms, 72 k-points, 576-point k-mesh for the density of states): 12 s on 16 vCPUs (AMD EPYC).", "r²SCAN+SOC single point with density of states (11 atoms, 72 k-points, 576-point k-mesh for the density of states): 48 s on 16 vCPUs (AMD EPYC).", "Together these used 78 vCPU-minutes."]}}